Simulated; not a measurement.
{"formula": "ScTiIr2", "space_group": "P4/mmm", "property": "optical response and colour of a metal", "method": {"name": "r²SCAN", "program": "dft", "known_error": "In our tests on 21 metals, its reflectance near 633 nm missed the measured one by 4 percentage points in the median, but by 19 to 28 in copper, TiN and AuAl₂, and in an earlier test by 38 in VN."}, "notes": ["The spectrum is that of independent particles, without local fields or spin–orbit coupling. The free electrons' damping isn't calculated, but taken as 0.1 eV. The transitions between bands are smeared by 0.1 eV, and their lifetimes, which would smooth peaks and dips, are left out.", "A reflectance is a flat surface's at normal incidence, and the colour is that of its mirror reflection in daylight. They and ε are means over polarisations. The film is free-standing and has that mean ε, and the sunlight is AM1.5G. The sphere is far smaller than the wavelength, and a value for a range is a mean over photon energy.", "The lowest plasmon is taken as the first energy at which ε₁ rises through zero with an ε₂ under 2, or under 5 if that zero is sharp. The strongest peak of energy loss can lie far higher. Over 8 eV ε₁ often grazes zero, so the plasmon can be many eV wide, and another zero could have counted. Its energy hasn't been tested against measurement."], "structure": {"cell": {"a": 3.029, "c": 6.888}, "sites": [["Sc", "1a", 0, 0, 0], ["Ti", "1b", 0, 0, 0.5], ["Ir", "2h", 0.5, 0.5, 0.2718]], "relaxed_in": "r²SCAN", "starting_structure": "a calculated one from the Alexandria database"}, "values": {"unscreened_plasma_energy_of_free_electrons_eV": 4.85, "least_unscreened_plasma_energy_over_polarisations_eV": 3.57, "polarisation_of_plasmon_and_onset": "along c", "lowest_plasmon_eV": 13.14, "interband_onset_eV": null, "reflectance_percent": {"450 nm": 51, "550 nm": 52, "633 nm": 55, "650 nm": 56}, "permittivity_at_633_nm": {"ε1": 7.2, "ε2": 29}, "interband_ε2": {"0.5 eV": 13, "0.75 eV": 17, "1 eV": 17, "1.25 eV": 20, "1.5 eV": 23, "2 eV": 28, "3 eV": 19, "5 eV": 14}, "colour_CIELAB": {"L*": 78, "a*": 1, "b*": 2, "C*": 2}, "sunlight_absorbed_by_an_opaque_piece_percent": 44, "daylight_through_a_10_nm_film_percent": 18, "width_of_hyperbolic_range_eV": 0.0, "absorption_of_a_small_sphere_in_water_um2_per_um3": {"400 to 700 nm": 10, "700 to 1350 nm": 4.5}, "mean_interband_ε2_from_800_to_2500_nm": 18}, "ground_state": {"method": "r²SCAN", "program": "dft", "energy_above_hull_meV_per_atom": 13, "magnetic_order": "none"}, "notes_on_the_results": {"notes": ["The free electrons' plasma energy is 4.85 eV (3.6 across c and 6.7 along c). The plasmon is given for light polarised along c, where the crystal conducts best. That polarisation's ε₁ first rises through zero at 1.84 eV, but with an ε₂ of 15 that is too damped to count as a plasmon. The lowest zero that is sharp, or has little loss, is the plasmon at 13.14 eV.", "Up to 8 eV, the mean ε₂ of the transitions between bands has local peaks of 30 at 1.9 eV and 22 at 3.7 eV. For light polarised along c, the ε₂ of the transitions between bands is already over 1 at 0.3 eV, the lowest energy that is looked at, so no onset is given. A clear window, in which it stays under 1 just above the plasmon, is looked for only where the plasmon lies under 5 eV.", "At 633 nm, by axis, ε is 9.9 + 37i across c and 1.9 + 14i along c. Depending on the polarisation, it reflects 60% across c and 45% along c, a contrast of 15 points.", "The absorption of a small sphere of it in water has no strong, clear peak between 0.5 and 5 eV, but rises to 37 μm² per μm³ by 5 eV. The sphere's plasmon needs ε₁ near −3.5 and a small ε₂.", "From 0.58 eV to 1.83 eV, ε₁ is negative for one polarisation and positive for another, and that is the widest of several such stretches. But to count as hyperbolic it has to be larger in size than ε₂ in both, and no such range is 0.05 eV wide. Within that stretch it comes nearest at 1.13 eV, where ε is 20 + 24i across c and −10 + 12i along c."]}, "run_times": {"this_property": ["r²SCAN single point with independent-particle optics (4 atoms, 968 k-points, 484-point k-mesh for the optics, 70 bands, k·p interpolation between the k-points): 47 s on 4 vCPUs (AMD EPYC)."]}}